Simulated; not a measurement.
{"formula": "Sr2GaMoO6", "space_group": "P2_1/c", "property": "vacancy", "of": {"defect": "Ga vacancy", "charge": 0}, "method": {"name": "r²SCAN+U (U = 2.7 eV on Mo) supercell, relaxed in a fixed cell", "program": "dft", "known_error": ""}, "notes": ["Only the neutral defect was calculated, though in a crystal with a gap a charged one may cost less.", "The remaining notes are on the crystal's structure and ground state.", "The crystal's structure is within 0.1 Å of space group C2/m.", "The gap in r²SCAN+U may be too narrow, but a U on Mo or W can also open a gap in a crystal that is really a metal.", "r²SCAN+U can choose the wrong magnetic order, or give one to a crystal that really has none.", "A U can give moments to a compound with one d electron that really has none, as it does the metal SrVO₃, and VO₂, whose ions really pair."], "values": {"formation_energy_with_its_atom_put_in_its_element_eV": null, "element_as": null, "change_of_net_moment_muB": null}, "structure": {"cell": {"a": 5.56, "b": 5.528, "c": 9.641, "beta": 125.19}, "sites": [["Sr", "4e", 0.249, 0.0004, 0.7496], ["Ga", "2a", 0, 0, 0], ["Mo", "2d", 0.5, 0, 0.5], ["O", "4e", 0.2235, 0.253, 0.4773], ["O", "4e", 0.2398, 0.7567, 0.4812], ["O", "4e", 0.2883, -0.0014, 0.2477]], "relaxed_in": "r²SCAN+U (U = 2.7 eV on Mo)", "starting_structure": "a calculated one from the Alexandria database"}, "ground_state": {"method": "r²SCAN+U", "program": "dft", "energy_above_hull_meV_per_atom": 15, "magnetic_order": "ferromagnetic"}, "notes_on_the_results": {"notes": ["Its energy isn't settled. With the atom put back, the supercell doesn't return to the crystal's state, but stays 0.43 eV above it. In a supercell of 80 atoms that repeats every 11.1 Å, the calculation gave 2.75 eV for the vacancy, against α-Ga (space group Cmce). Relaxed again without the vacancy, the supercell stays 0.43 eV above the undistorted crystal, so the vacancy is set against the undistorted one, with only 0.05 eV taken off for that. The cell's net moment changed by −3.00 μB. A lone vacancy's energy in this crystal may be very different, so nothing here counts as a value. A learned potential (PET-OMat) gave DFT its first guess. Four further starting structures for DFT had a new bond between two of the vacancy's anions, or one anion moved into the empty site. One of the first kind gave the lowest form, though those anions moved apart again."]}, "run_times": {"this_property": ["The learned potential PET-OMat, relaxations of a supercell with a vacancy (79 atoms, 1 defect position): 1.8 min on 16 vCPUs (AMD EPYC).", "r²SCAN+U relaxation in a fixed cell, 18 runs (9 k-points, spin-polarised): from 93 s (79 atoms, 9 steps) to 18 min (79 atoms, 19 steps) on 16 vCPUs, summing to 2.8 h.", "r²SCAN+U single point (20 atoms, 36 k-points, spin-polarised): 26 s on 4 vCPUs (Intel Xeon).", "r²SCAN+U single point, 8 runs (spin-polarised): from 5 s (20 atoms, 64 k-points) to 4.2 min (79 atoms, 16 k-points) on 16 vCPUs, summing to 19 min.", "Together these used 50 vCPU-hours.", "Its runs, timed or not, include those on the perfect crystal, but not any shared ones behind its element's energy."]}}